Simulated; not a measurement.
{"formula": "MgPdAu", "space_group": "P6_3/mmc", "property": "Bader charges", "method": {"name": "r²SCAN, with Bader's analysis of the density", "program": "our DFT code", "known_error": "In our tests on over 100 crystals, our DFT code's and VASP's mean charges of an element differed by 0.01 e in the median, and by about 0.3 e at most, in perchlorates, where our DFT code's match a calculation with all the electrons."}, "notes": ["A Bader charge is not an oxidation state: in a salt it's usually smaller, and in an alloy it also counts how the atoms share the space.", "Our own script averages the atoms' charges, and gives any maximum of the density on a bond between two like atoms of a non-metal or metalloid to those atoms.", "Electrons between the atoms, as in an electride, count as an atom's unless the density has a maximum there.", "The values leave out spin–orbit coupling."], "caution": "The crystal's structure or ground state is in some doubt; see the notes after the results.", "values": {"mean_charges_e": {"Mg": 1.63, "Pd": -0.48, "Au": -1.15}, "mean_basin_volumes_Å3": {"Mg": 5.4, "Pd": 19.2, "Au": 24.7}}, "structure": {"cell": {"a": 4.514, "c": 5.582}, "sites": [["Mg", "2c", "1/3", "2/3", 0.25], ["Pd", "2a", 0, 0, 0], ["Au", "2d", "1/3", "2/3", 0.75]], "relaxed_in": "r²SCAN", "starting_structure": "a calculated one from the Alexandria database"}, "ground_state": {"method": "r²SCAN", "program": "our DFT code", "energy_above_hull_meV_per_atom": 49, "magnetic_order": "none"}, "notes_on_the_results": {"notes": ["The remaining notes are on the crystal's structure and ground state.", "Another structure of this formula, one from OQMD in space group Cm, lies 36 meV per atom below the crystal."]}, "run_times": {"this_property": ["Our DFT code, r²SCAN single point with Bader charges (6 atoms, 1,089 k-points): 19 s on 4 vCPUs (Intel Xeon)."]}}